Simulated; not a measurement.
{"formula": "Ca2ZnAsP", "space_group": "Cmc2_1", "property": "band gap under pressure", "method": {"name": "r²SCAN, from cells of slightly less and more volume with the shape and atoms relaxed, at 0 K", "program": "dft", "known_error": "In our tests of r²SCAN on nine mostly stiff crystals without moments, the gap's dE/d ln V was on average 1.0 eV from the measured one and its dE/dP 7 meV per GPa, though a soft crystal's error per GPa can be many times that."}, "notes": ["The remaining notes are on the crystal's structure and ground state.", "The gap in r²SCAN is typically 20 to 30% too narrow, by our tests."], "caution": "Some of these results are doubtful; see the notes after them.", "values": {"gap_slope_with_pressure_meV_per_GPa": -18.5, "gap_slope_with_log_volume_eV": 1.02, "least_direct_gap_slope_with_log_volume_eV": null, "hydrostatic_bulk_modulus_GPa": 55.1}, "structure": {"cell": {"a": 4.108, "b": 15.558, "c": 7.16}, "sites": [["Ca", "4a", 0, 0.0335, 0], ["Ca", "4a", 0, 0.2079, 0.3452], ["Zn", "4a", 0, 0.4044, 0.1561], ["As", "4a", 0, 0.4347, 0.7932], ["P", "4a", 0, 0.169, 0.7381]], "relaxed_in": "r²SCAN", "starting_structure": "a calculated one from the Open Quantum Materials Database"}, "ground_state": {"method": "r²SCAN", "program": "dft", "energy_above_hull_meV_per_atom": 0, "band_gap_eV": 1.2, "magnetic_order": "none"}, "notes_on_the_results": {"notes": ["With 2% less and more volume (steps of 0.02 in ln V), and the shape and atoms relaxed, the pressure changes by +1.15 and −1.06 GPa, which is a bulk modulus of 55.1 GPa. Each 1% of volume changes a by 0.22%, b by 0.33% and c by 0.45%.", "The r²SCAN gap changes by −22 meV when squeezed and by +19 meV when stretched, so dE/d ln V is 1.02 eV and dE/dP is −18.5 meV per GPa.", "The least direct gap changes by +13 meV when squeezed and by −48 meV when stretched. Those make no single slope. The squeezed side alone gives a dE/d ln V of −0.67 eV and the stretched side −2.39, and neither counts as a result."]}, "run_times": {"this_property": ["r²SCAN relaxation in a fixed cell, 6 runs (10 atoms, 162 k-points): from 10 s (2 steps) to 23 s (4 steps) on 16 vCPUs (AMD EPYC), summing to 90 s.", "r²SCAN single point with band energies, 3 runs (10 atoms, 48 k-points, bands at 27 k-points): 14 to 18 s each on 4 vCPUs (AMD EPYC), summing to 49 s.", "Together these used 27 vCPU-minutes."]}}